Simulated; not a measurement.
{"formula": "Rh3IrIn4", "space_group": "P4/mmm", "property": "relaxed structure and formation energy", "method": {"name": "r²SCAN", "program": "dft", "known_error": "On alloys and other crystals with few anions or none in our tests, it missed measured formation enthalpies by 0.05 eV per atom and volumes by 1.5% on average. Its competing phases and elements may have used any of our builds. Put on one zero, their energies agreed within 0.13 meV per atom in nine of ten, but about one magnetic run in fifty ended in another state."}, "notes": ["A learned potential took the relaxation's first steps, and DFT finished it. No distortion of lower symmetry was looked for, except any that an order of spins or orbitals brings, so the crystal may be unstable against one.", "The values with spin–orbit coupling rest on a further run, with no atom moved. All the others leave it out.", "The hull is built from a list of measured and predicted phases of these elements, in the same method. Most of those were relaxed by a learned potential and then loosely by DFT, which in a few left the potential's cell as it was.", "In our tests the cohesive energies of 22 transition metals missed by 0.4 eV per atom on average, and a compound carries its elements' errors in proportion.", "The states at the Fermi level are averaged over about 0.1 eV.", "A label such as Rh1 counts that element's sites, in the structure's order.", "The formation energy is relative to fcc Rh, fcc Ir and tetragonal In.", "Our list of phases has no other structure of this formula, so none was compared."], "structure": {"cell": {"a": 3.126, "c": 13.527}, "sites": [["Rh", "1a", 0, 0, 0], ["Rh", "2g", 0, 0, 0.2474], ["Ir", "1b", 0, 0, 0.5], ["In", "2h", 0.5, 0.5, 0.124], ["In", "2h", 0.5, 0.5, 0.3725]], "relaxed_in": "r²SCAN", "before_relaxation": {"source": "a calculated one from the Alexandria database", "space_group": "P4/mmm", "cell": {"a": 3.152, "c": 13.684}, "sites": [["Rh", "1a", 0, 0, 0], ["Rh", "2g", 0, 0, 0.2478], ["Ir", "1b", 0, 0, 0.5], ["In", "2h", 0.5, 0.5, 0.1241], ["In", "2h", 0.5, 0.5, 0.3727]]}}, "values": {"formation_energy_eV_per_atom": -0.428, "energy_above_hull_meV_per_atom": 19, "cohesive_energy_eV_per_atom": 4.56, "band_gap_eV": 0.0, "states_at_fermi_level_per_eV_per_atom": 0.28, "unenhanced_sommerfeld_coefficient_mJ_per_K2_per_mol_of_atoms": 0.66, "density_g_per_cm3": 12.07, "volume_Å3_per_atom": 16.52, "magnetic_order": "none", "formation_energy_with_spin_orbit_eV_per_atom": -0.422, "band_gap_with_spin_orbit_eV": 0.0, "states_at_fermi_level_with_spin_orbit_per_eV_per_atom": 0.29, "dimensions_of_bonding": 3, "is_polar": false, "nearest_neighbours_Å": {"Rh–In": 2.77, "Ir–In": 2.8}, "neighbours": {"Rh1": "8 In at 2.77 Å and 4 Rh at 3.13 Å", "Rh2": "8 In (4 at 2.77 and 4 at 2.78 Å) and 4 Rh at 3.13 Å", "Ir": "8 In at 2.80 Å and 4 Ir at 3.13 Å", "In1": "8 Rh at 2.77 Å and 4 In at 3.13 Å", "In2": "4 Rh at 2.78 Å, 4 Ir at 2.80 Å and 4 In at 3.13 Å"}, "shortest_distances_of_other_pairs_Å": {"Rh–Ir": 3.42}, "lowest_mixture_of_other_formulas": [{"formula": "RhIn", "space_group": "Pm-3m", "share_of_atoms": 0.5, "formation_energy_eV_per_atom": -0.515, "structure_is_from": "the Materials Project"}, {"formula": "Rh3Ir2In6", "space_group": "P-3m1", "share_of_atoms": 0.458, "formation_energy_eV_per_atom": -0.415, "structure_is_from": "our own calculations"}, {"formula": "Ir", "share_of_atoms": 0.042}], "energy_above_that_mixture_meV_per_atom": 19}, "notes_on_the_results": {"notes": ["No lower state came from starting with parallel spins. The first, coarse run had moments, which died in the relaxation.", "Its electrons could fill whole bands, but these overlap the next by at least 1.52 eV."]}, "run_times": {"relaxation_and_ground_state": ["The learned potential PET-MAD, first guess at the structure, which DFT may not use (8 atoms): 15 s on 4 vCPUs (AMD EPYC).", "r²SCAN single point, 5 runs (8 atoms): from 7 s (256 k-points, light settings) to 14 s (676 k-points) on 4 vCPUs (AMD EPYC), summing to 55 s.", "r²SCAN relaxation, 3 runs (8 atoms): from 12 s to 17 s (both of those: 256 k-points, spin-polarised, 8 steps) on 16 vCPUs (AMD EPYC), summing to 41 s.", "r²SCAN single point with band energies (8 atoms, 324 k-points, bands at 175 k-points): 23 s on 4 vCPUs (AMD EPYC).", "r²SCAN single point with density of states (8 atoms, 243 k-points, 1,944-point k-mesh for the density of states): 19 s on 4 vCPUs (AMD EPYC).", "r²SCAN+SOC single point with density of states (8 atoms, 243 k-points, 1,944-point k-mesh for the density of states): 27 s on 16 vCPUs (AMD EPYC).", "Together these used 26 vCPU-minutes."]}}